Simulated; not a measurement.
{"material": "amorphous Sb₁₉Ge₁₂Te₆₉", "family": "selector and phase-change alloys", "design": {"base": "Te", "second": "Sb", "second_percent": 19, "third": "Ge", "third_percent": 12, "fourth": null, "fourth_percent": 0}, "nominal_atomic_percent": {"Ge": 12.0, "Sb": 19.0, "Te": 69.0}, "method": "One cell of this glass, which learned potentials quenched from the melt and DFT then relaxed. One cell's values scatter about the glass's. The melts were cooled under a load, which was chosen to bring six trial glasses near their measured densities. So fast a quench leaves more disorder than a real glass has, and the composition may really crystallise or unmix. VASP then calculated the cells in r²SCAN+rVV10 at one k-point, without spin. A cell counts as relaxed if no force is over 0.15 eV/Å. A learned potential proposes how the ions follow a strain or a field, and directions in which it slides are pinned. That can leave one cell's modulus a fifth too high. The moduli are Voigt's averages, an upper bound. Neighbours are counted within 0.4 Å of the sum of their covalent radii but not across four-membered rings, and their means are over the atoms. The mean bond length averages each kind of bond's median. The formation energy is from the elements' crystals and molecules, whose runs had their own cutoff and k-meshes, with no correction. The electrons' responses are plain r²SCAN's. The spectrum is of independent electrons on a finer mesh, with the empty bands raised by HSE06's shift. Tauc's line is fitted where α is 100,000 to 400,000 per cm. The index is at 1550 nm, from that spectrum alone. The index leaves out the defects' absorption, below the Tauc gap or under 0.25 eV in r²SCAN. A nearly gapless cell's index can be a fifth from the others'.", "check_against_measurements": {"summary": "Against measurements on chalcogenide films and glasses, this method's mean error, and its root-mean-square error in a change, were: density 3% low and 4% (32 cases, and 1 with no value); Young's modulus 14% low and 20% (32 cases); index 7% high and 11% (18 cases); dielectric constant κ 4% high and 24% (8 cases, and 2 with no value); Tauc gap 22% low and 29% (27 cases). Over amorphous materials of all sorts, they were 1% high and 2% for 50 bond lengths, and 1% high and 13% for 53 coordination numbers. Between like materials the Tauc gap did no better than predicting no change. There were too few cases to judge dielectric constant κ. No formation energy or thermal conductivity was compared.", "properties": {"density": {"bar": "met", "least_change_taken_as_resolved": "10%"}, "Young's modulus": {"bar": "missed, with an error in a change of 20%, against a bar of 13% and 44% for predicting no change", "least_change_taken_as_resolved": "22%"}, "refractive index": {"bar": "missed, with an error in a change of 11%, against a bar of 3.5% and 22% for predicting no change", "least_change_taken_as_resolved": "13%"}, "mean bond length": {"bar": "missed, with an error in a change of 2.7% among films, against a bar of 2% and 22% for predicting no change", "least_change_taken_as_resolved": "4%"}, "mean coordination number": {"bar": "missed, with an error in a change of 13% (15% among films), against a bar of 10% and 69% for predicting no change", "least_change_taken_as_resolved": "17%"}}, "failed": {"Tauc gap, between like materials": "an error in a change of 29%, against a bar of 9% and 24% for predicting no change"}}, "atoms_in_the_cell": {"Ge": 12, "Sb": 18, "Te": 67}, "density_g_per_cm3": 5.711, "youngs_modulus_gpa": 22.061, "mean_coordination": 2.536, "mean_bond_length_angstrom": 2.801, "formation_energy_ev_per_atom": 0.028, "refractive_index": 4.714, "tauc_gap_ev": 0.698, "bulk_modulus_gpa": 17.54, "shear_modulus_gpa": 8.548, "electronic_dielectric_constant": 17.479, "hse06_gap_between_levels_at_gamma_ev": 0.855, "failures": [], "structure_from_the_learned_potential": {"cubic_cell_side_angstrom": 14.781, "positions_angstrom": {"Ge": [[1.252, 1.688, 13.32], [11.297, 9.721, 0.569], [13.487, 13.988, 8.019], [10.202, 13.006, 7.186], [14.67, 6.035, 10.185], [11.145, 12.737, 14.399], [4.031, 14.03, 13.676], [9.185, 1.956, 11.978], [9.597, 7.885, 12.374], [6.953, 13.054, 12.054], [11.838, 1.61, 0.063], [14.345, 10.121, 2.741]], "Sb": [[13.448, 2.529, 6.841], [3.266, 12.912, 10.231], [12.61, 6.479, 5.798], [3.321, 8.103, 8.079], [2.148, 3.13, 9.327], [12.788, 0.57, 11.388], [6.369, 11.411, 8.094], [3.916, 3.036, 5.41], [0.633, 2.258, 3.24], [13.097, 10.199, 7.874], [3.312, 8.731, 1.616], [6.268, 8.43, 14.336], [2.435, 11.367, 5.486], [8.927, 4.269, 0.126], [8.949, 4.644, 4.784], [6.971, 0.145, 6.304], [8.731, 7.636, 2.745], [9.366, 13.24, 3.155]], "Te": [[4.478, 9.462, 5.786], [6.663, 12.57, 4.632], [0.318, 8.479, 0.756], [8.18, 0.237, 1.215], [9.103, 11.179, 0.484], [9.364, 5.148, 9.728], [3.125, 1.252, 0.298], [4.651, 14.717, 2.955], [12.014, 13.832, 1.886], [4.131, 6.597, 14.556], [12.978, 12.403, 6.024], [13.862, 12.81, 10.334], [2.184, 6.855, 11.153], [0.524, 4.188, 5.34], [3.686, 9.651, 13.595], [8.244, 2.603, 9.587], [5.216, 5.003, 8.645], [12.971, 1.2, 4.321], [8.194, 7.315, 5.529], [10.989, 4.507, 7.027], [2.176, 12.262, 13.135], [13.43, 3.63, 0.991], [3.448, 4.226, 2.544], [7.147, 2.496, 13.579], [13.304, 7.007, 12.186], [6.174, 2.058, 3.95], [4.741, 2.051, 8.121], [6.017, 12.72, 14.67], [7.957, 13.671, 8.834], [11.301, 7.749, 10.389], [0.417, 9.34, 11.019], [8.644, 10.318, 12.146], [1.967, 10.516, 8.909], [8.752, 10.954, 5.695], [5.371, 11.117, 10.85], [13.968, 3.617, 9.901], [8.831, 9.65, 9.358], [12.899, 10.848, 13.68], [7.808, 6.039, 12.068], [0.54, 9.202, 4.97], [0.101, 6.39, 2.578], [10.679, 7.273, 14.675], [2.936, 11.722, 2.638], [7.094, 5.388, 2.18], [14.637, 7.1, 7.84], [0.848, 0.577, 7.41], [2.637, 6.561, 3.814], [0.552, 4.147, 13.779], [5.725, 7.843, 9.435], [5.088, 0.26, 11.485], [10.214, 14.236, 12.254], [4.242, 13.33, 7.47], [11.03, 5.621, 3.15], [11.237, 3.39, 12.7], [11.138, 11.409, 9.603], [14.134, 0.006, 13.943], [6.209, 9.402, 2.232], [11.429, 0.721, 8.506], [11.815, 9.748, 3.111], [3.495, 4.232, 11.551], [5.371, 5.485, 5.869], [11.012, 8.709, 6.668], [0.226, 12.585, 2.279], [1.415, 0.842, 10.823], [2.406, 0.261, 4.704], [9.834, 2.376, 2.072], [9.684, 0.387, 5.277]]}}, "structure_relaxed_by_dft": {"cubic_cell_side_angstrom": 15.003, "positions_angstrom": {"Ge": [[1.219, 1.682, 13.468], [11.39, 10.132, 0.44], [13.771, 14.117, 8.183], [10.455, 13.198, 7.392], [14.787, 5.97, 10.141], [11.038, 13.379, 14.798], [4.075, 14.287, 13.848], [9.434, 1.789, 12.14], [9.753, 7.992, 12.52], [6.961, 13.212, 12.186], [12.023, 1.455, 0.188], [14.498, 10.291, 2.761]], "Sb": [[13.868, 2.542, 7.065], [3.245, 13.137, 10.279], [12.829, 6.603, 5.891], [3.372, 8.147, 8.356], [2.416, 3.28, 9.515], [12.999, 0.438, 11.579], [6.416, 11.589, 8.166], [4.099, 3.335, 5.606], [0.813, 2.353, 3.337], [13.267, 10.247, 8.055], [3.261, 9.104, 1.371], [6.555, 7.853, 14.905], [2.444, 11.377, 5.67], [9.297, 4.274, 14.904], [9.148, 4.803, 5.153], [7.192, 0.182, 6.494], [9.271, 7.674, 2.645], [9.579, 13.603, 3.315]], "Te": [[4.472, 9.458, 5.977], [6.917, 12.842, 4.831], [0.104, 8.674, 0.708], [8.349, 0.27, 1.284], [9.129, 11.43, 0.39], [9.482, 4.993, 10.009], [3.146, 1.299, 0.209], [4.851, 0.227, 3.065], [12.39, 14.36, 2.34], [3.983, 6.903, 14.462], [13.232, 12.489, 6.218], [14.107, 12.883, 10.453], [2.002, 6.889, 11.342], [0.65, 4.224, 5.544], [3.45, 10.024, 13.65], [8.384, 2.453, 9.806], [5.216, 5.118, 9.148], [13.352, 1.143, 4.37], [8.327, 7.502, 5.306], [11.189, 4.615, 7.183], [2.169, 12.536, 13.318], [13.57, 3.551, 1.006], [3.53, 4.422, 2.794], [7.432, 2.487, 13.718], [13.366, 6.937, 12.15], [6.372, 2.311, 4.176], [4.716, 2.08, 8.395], [6.067, 12.981, 14.802], [8.097, 13.796, 8.95], [11.311, 7.749, 10.416], [0.214, 9.264, 11.03], [8.672, 10.368, 12.275], [1.93, 10.552, 9.077], [8.989, 11.159, 5.794], [5.366, 11.317, 10.914], [13.694, 3.655, 9.735], [8.918, 9.759, 9.469], [12.937, 11.484, 13.936], [8.001, 6.075, 12.285], [0.423, 9.292, 4.981], [0.087, 6.504, 2.416], [11.12, 7.586, 14.747], [3.035, 11.891, 2.852], [7.338, 5.686, 1.661], [14.952, 7.052, 7.778], [0.894, 0.531, 7.585], [2.52, 6.82, 3.776], [0.32, 4.095, 13.912], [5.687, 7.877, 9.896], [5.108, 0.197, 11.588], [10.376, 14.239, 12.205], [4.294, 13.465, 7.517], [11.132, 5.606, 3.168], [11.561, 3.142, 12.781], [11.246, 11.495, 9.716], [14.334, 14.957, 14.174], [6.06, 9.439, 2.19], [11.707, 0.661, 8.671], [11.901, 10.163, 3.016], [3.467, 4.258, 11.91], [5.807, 5.553, 6.395], [11.209, 8.833, 6.705], [0.358, 12.744, 2.471], [1.332, 0.973, 10.914], [2.658, 0.481, 4.765], [9.885, 2.472, 2.106], [9.878, 0.485, 5.448]]}}, "run_times": ["melt and quench on a learned NEP in LAMMPS, and an anneal on PET-MAD-S 1.6, 6 runs (97 to 103 atoms): 830 to 1,887 s each on 4 vCPUs (AMD EPYC).", "r²SCAN+rVV10 relaxation in VASP, 5 runs (97 to 103 atoms): 1,027 to 2,447 s each on 16 vCPUs (AMD EPYC, Intel Xeon).", "r²SCAN response to a field in VASP, with no result, 3 runs: 108 to 10,735 s each on 16 vCPUs (AMD EPYC).", "r²SCAN+rVV10 elastic constants in VASP, 5 runs (97 to 103 atoms): 1,108 to 2,294 s each on 16 vCPUs (AMD EPYC).", "HSE06 levels in VASP, 4 runs (97 to 103 atoms): 157 to 305 s each on 16 vCPUs (AMD EPYC, Intel Xeon).", "r²SCAN optical spectrum in VASP, 4 runs (97 to 103 atoms): 774 to 1,139 s each on 16 vCPUs (AMD EPYC).", "r²SCAN response to a field in VASP (97 atoms): 5,349 s on 16 vCPUs (AMD EPYC).", "r²SCAN+rVV10 force constants in VASP (97 atoms): 579 s on 16 vCPUs (AMD EPYC)."]}